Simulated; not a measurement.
{"formula": "TiCoRuZn", "space_group": "F-43m", "property": "plasma frequency and Fermi velocity", "method": {"name": "r²SCAN", "program": "The DFT code and BoltzTraP2 26.3.1", "known_error": "In our tests on 28 metals, its plasma frequencies missed the measured ones by 13% in the median and were mostly too high, most of all in the magnets Fe and FeSn, at 1.7 and 2.6 times the measured."}, "notes": ["BoltzTraP2 interpolated the bands from 213 irreducible k-points. The sums over the Fermi surface are at 300 K, without spin–orbit coupling, averaged over magnetic domains. The plasma frequency is Drude's, unscreened. All electrons are taken to have one mean free path λ, which isn't calculated. Correlations that make electrons heavier are left out.", "These are the figures of the magnetic order that is given, and can change much with that order.", "The remaining notes are on the crystal's structure and ground state.", "r²SCAN puts the magnetic metals Cr, Fe and Co too low in energy beside many of their compounds, so one that has been made can seem unstable, most of all where that element is among its competing phases.", "r²SCAN can give a metal moments that are too large, or that the real one lacks, and can choose the wrong order."], "caution": "The crystal's structure or ground state is in some doubt; see the notes after the results.", "structure": {"cell": {"a": 5.946}, "sites": [["Ti", "4a", 0, 0, 0], ["Co", "4c", 0.25, 0.25, 0.25], ["Ru", "4d", 0.75, 0.75, 0.75], ["Zn", "4b", 0.5, 0.5, 0.5]], "relaxed_in": "r²SCAN", "starting_structure": "a calculated one from the Open Quantum Materials Database"}, "values": {"plasma_frequency_eV": 3.28, "rms_fermi_velocity_1e5_m_per_s": 2.42, "resistivity_times_mean_free_path_1e-16_ohm_m2": 12.7}, "ground_state": {"method": "r²SCAN", "program": "dft", "energy_above_hull_meV_per_atom": 138, "magnetic_order": "antiferromagnetic"}, "notes_on_the_results": {"notes": ["On their own k-mesh, these sums have 0.92 states per eV and atom at the Fermi level.", "The remaining notes are on the crystal's structure and ground state.", "In its magnetic order, a distortion strains the crystal by up to 0.3%, which is averaged out in the structure that is given."]}, "run_times": {"this_property": ["r²SCAN single point with band energies, 3 runs (8 atoms, 2,048 k-points, spin-polarised): from 39 s (bands at 98 k-points) to 90 s (bands at 320 k-points) on 16 vCPUs (Intel Xeon), summing to 3.2 min.", "BoltzTraP2, band interpolation and Boltzmann transport, 2 runs (8 atoms, 10 bands): 6 s (98 irreducible k-points) and 6 s (213 irreducible k-points) on 4 vCPUs (Intel Xeon).", "Together these used 51 vCPU-minutes."]}}